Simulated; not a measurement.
{"formula": "Cs2Hg3S4", "space_group": "Ibam", "property": "relaxed structure and ground state", "method": {"name": "r²SCAN+rVV10", "program": "dft", "spin_orbit_shift_from": {"band gap": "r²SCAN+rVV10+SOC", "formation energy": "r²SCAN+rVV10+SOC"}, "in_general": "The crystal is relaxed with density functional theory in a plane-wave PAW code, using r²SCAN+rVV10, with spin. That is r²SCAN, a meta-GGA functional, with the nonlocal rVV10 term for dispersion forces. DFT starts from a learned potential's guess (PET-MAD or PET-OMat) where that lies near the starting structure, and from the starting structure too where the guess goes far. A few collinear magnetic orders are tried wherever a moment survives, and the relaxation keeps the starting symmetry unless such an order lowers it. All this is at 0 K, for perfectly ordered crystals, without zero-point energy, spin–orbit coupling or a Hubbard U."}, "values": {"volume_Å3_per_atom": 29.04, "density_g_per_cm3": 6.33, "formation_energy_eV_per_atom": -0.75, "cohesive_energy_eV_per_atom": 2.54, "band_gap_eV": 2.26, "least_direct_gap_eV": 2.26, "formation_energy_with_spin_orbit_eV_per_atom": -0.759, "band_gap_with_spin_orbit_eV": 2.25, "magnetic_order": "none"}, "structure": {"cell": {"a": 6.252, "b": 11.627, "c": 14.379}, "sites": [["Cs", "8j", 0.2407, 0.3799, 0], ["Hg", "4a", 0, 0, 0.25], ["Hg", "8g", 0, 0.3431, 0.25], ["S", "16k", 0.2215, 0.1326, 0.1414]], "relaxed_in": "r²SCAN+rVV10", "starting_structure": "a measured one from the Crystallography Open Database", "before_relaxation": {"space_group": "Ibam", "cell": {"a": 6.278, "b": 11.601, "c": 14.431}, "sites": [["Cs", "8j", 0.2418, 0.3788, 0], ["Hg", "4a", 0, 0, 0.25], ["Hg", "8g", 0, 0.3402, 0.25], ["S", "16k", 0.2205, 0.1316, 0.143]]}}, "measured": ["Measured at 293 K: a = 6.278 Å, b = 11.601 Å and c = 14.431 Å (Islam et al., Chemistry of Materials, 2014; COD 4002165). The relaxed volume is 0.6% smaller. In the measured cell, the relaxed fractional coordinates put every atom within 0.04 Å of its measured place."], "notes_on_the_results": {"notes": ["Relaxed Cs₂Hg₃S₄: space group Ibam, 18 atoms in the primitive cell, 29.04 Å³ per atom, 6.33 g/cm³", "Neighbours: Cs has 8 S at 3.52 to 3.83 Å [CsS₈ cube]. Hg1 has 4 S at 2.60 Å [HgS₄ tetrahedron, angles 106 to 115°]. Hg2 has 4 S (2 at 2.36 and 2 at 3.22 Å, the nearest two 166° apart) [HgS₄, with angles of 81, 95 and 166°]. S has 3 Hg (1 at 2.36, 1 at 2.60 and 1 at 3.22 Å, the nearest two 94° apart) and 4 Cs at 3.52 to 3.83 Å. The shortest Hg–Hg distance is 3.62 Å and Cs–Hg 3.92 Å.", "Formation energy: −0.750 eV per atom, from bcc Cs (space group Im-3m), solid Hg (space group R-3m) and orthorhombic S₈ (space group Fddd).", "Magnetism: no moments survive from a start with parallel spins.", "Band gap (r²SCAN+rVV10): 2.26 eV, direct, at Γ. The valence bands are as high at a point near k = (0.2, 0, 0), to within 0.01 eV. Here k is in the reciprocal axes of the conventional cell.", "Band gap in r²SCAN+rVV10, with spin–orbit coupling: 2.25 eV, against 2.26 eV without it. With it the gap is direct, or nearly so.", "In r²SCAN+rVV10 the coupling lowers the formation energy by 0.009 eV per atom, to −0.759."]}, "run_times": {"this_calculation": ["r²SCAN+rVV10 single point, 2 runs (18 atoms): 13 s (16 k-points) and 19 s (24 k-points, spin-polarised) on 4 vCPUs (AMD EPYC).", "r²SCAN+rVV10 single point (18 atoms, 80 k-points): 13 s on 16 vCPUs (Intel Xeon).", "r²SCAN+rVV10 relaxation (18 atoms, 24 k-points, 5 steps): 6 s on 16 vCPUs (AMD EPYC).", "r²SCAN+rVV10 single point with band energies, 2 runs (18 atoms, 24 k-points): 10 s (bands at 59 k-points) and 19 s (bands at 19 k-points) on 16 vCPUs.", "r²SCAN+rVV10+SOC single point with band energies (18 atoms, 16 k-points, bands at 11 k-points): 25 s on 16 vCPUs (Intel Xeon).", "Together these used 22 vCPU-minutes."]}}